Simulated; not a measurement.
{"formula": "BaIrIn3", "space_group": "I4mm", "property": "orbital make-up of the electronic states", "method": {"name": "r²SCAN, with Löwdin's projections of the states", "program": "our DFT code", "known_error": "In our tests on 61 crystals, our DFT code and VASP agreed within 0.05 eV on a centre and 1 point on a share nine times in ten, but another choice of orbitals often changes a share by 10 to 60% of itself, and typically moves a centre by 0.1 eV, or by 0.3 for an early metal's d and 0.7 for a metal's p."}, "notes": ["Our DFT code projects the states on free atoms' orbitals, made orthogonal by Löwdin's method, and our own script averages over energy, so counts and shares are approximate.", "A shell's centre is the mean energy of the middle 80% of its filled states, over all its element's atoms, and its marks are the means around their 10% and 90% points. Its count includes its share of the bonds, so a formally empty shell has one too.", "Energies are from the Fermi level, and states are counted down to −12 eV, or −17 for Ba 5p, In 5s and In 5p. A shell may have gaps between its marks, so its centre is a mean and needn't be a level. Weight in a distant band can pull a mark far out, and the centre too.", "Densities of states are of both spins, and are converged to about 5%, except beside narrow peaks and in dips. Those at the Fermi level are averaged over about 0.1 eV, so beside a steep edge they take in its tail.", "The rest of the states lies in shells that aren't named, such as most elements' outer s, or in no orbital, as between the atoms. Most metals' empty p shells aren't projected on, so their neighbours' counts and shares take in part of that weight.", "The empty d shell of Ba is projected on for the shares, and not for the counts.", "The d shell of Ba is wide enough to take in part of the neighbours' states, so its weight at the Fermi level can be too high.", "These states are calculated without spin–orbit coupling, which would split Ba 5p, In 5p and Ir 5d."], "structure": {"cell": {"a": 4.834, "c": 11.499}, "sites": [["Ba", "2a", 0, 0, 0], ["Ir", "2a", 0, 0, 0.3673], ["In", "2a", 0, 0, 0.5948], ["In", "4b", 0, 0.5, 0.263]], "relaxed_in": "r²SCAN", "starting_structure": "a calculated one from the Open Quantum Materials Database"}, "values": {"filled_shells": {"Ba 5p": {"electrons_per_atom": 5.9, "centre_eV": -13.56, "lower_mark_eV": -13.7, "upper_mark_eV": -13.0}, "Ir 5d": {"electrons_per_atom": 8.3, "centre_eV": -1.96, "lower_mark_eV": -3.3, "upper_mark_eV": -0.8}, "In 5s": {"electrons_per_atom": 1.3, "centre_eV": -5.38, "lower_mark_eV": -7.8, "upper_mark_eV": -1.9}, "In 5p": {"electrons_per_atom": 2.2, "centre_eV": -2.62, "lower_mark_eV": -7.3, "upper_mark_eV": -0.3}}, "states_at_the_fermi_level_per_eV_per_atom": 0.63, "mean_states_per_eV_per_atom_in_ranges_from_the_fermi_level": {"−1.5 to 0 eV": 0.73, "−0.3 to 0 eV": 0.63, "0 to 0.3 eV": 0.54, "0 to 1.5 eV": 0.45}, "shares_at_the_fermi_level_percent": {"In 5p": 46, "Ir 5d": 23, "Ba 5d": 20, "In 5s": 5, "the rest": 6}, "states_at_the_fermi_level_per_eV_per_atom_of_its_element": {"Ba 5d": 0.62, "Ir 5d": 0.73, "In 5s": 0.056, "In 5p": 0.48}}, "ground_state": {"method": "r²SCAN", "program": "our DFT code", "energy_above_hull_meV_per_atom": 55, "magnetic_order": "none"}, "notes_on_the_results": {"notes": ["Within 1.5 eV of the Fermi level the density of states, per eV and atom and averaged over about 0.1 eV, is highest (1.03) at −1.45 eV. It stays above half of that from −2.88 to +0.18 eV, which reaches beyond those 1.5 eV. Within 1.5 eV of the Fermi level it is lowest (0.26) at the upper end of that range.", "The remaining notes are on the crystal's structure and ground state.", "Another structure of this formula, one from Alexandria in space group Pnma, lies 32 meV per atom below the crystal."]}, "run_times": {"this_property": ["Our DFT code, r²SCAN single point with density of states, 2 runs (5 atoms, 8×8×8 k-mesh, 15×15×15 k-mesh for the density of states): 49 s to 1.8 min each on 4 vCPUs.", "Of these, the runs added for the analysis of the shells (methods run: r²SCAN) used 3.3 vCPU-minutes.", "Of these, the runs added for the analysis of the Fermi level (methods run: r²SCAN) used 7.3 vCPU-minutes.", "A calculation may also rest on runs that weren't added for it."]}}